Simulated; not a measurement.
{"formula": "Ga2GeS", "space_group": "I-42d", "property": "phonon spectrum", "method": {"name": "harmonic phonons by finite displacements in r²SCAN", "program": "The DFT code for the forces and phonopy 4.13 for the dynamical matrices, with our own scripts for the force constants, their interpolation and the sums", "known_error": "In our tests of r²SCAN on insulators without moments, the highest optical frequency at Γ, without any longitudinal shift, was typically 1.3% from the measured one (91 crystals) and the entropy at 298 K 1.2% (62), with nine in ten within about 6 and 4%, but one soft polar mode was 30% too low. Those tests had phonopy's usual interpolation, and not this one, which hasn't been tested against measurement. It's least sure for the softest sound waves, which it can make too stiff or too soft, and so for the displacements, above all in layers, chains or molecules."}, "notes": ["The force constants are from frozen waves at 4 distinct wavevectors, on a superlattice that is at least 11 Å across.", "The LO–TO splitting is from Born charges and ε∞ found by perturbation theory with r²SCAN.", "The optical frequencies at Γ are without the shift of the longitudinal modes.", "The sums over the modes are given whether or not the crystal survives to each temperature, and leave out anharmonicity and thermal expansion.", "An instability between the calculated wavevectors could be missed, as could a weak one to a uniform strain.", "The Debye temperature is that of a Debye spectrum with the same mean frequency, and can lie far from the usual one, which rests on the sound waves.", "Wavevectors q are in the reciprocal axes of the conventional cell.", "The remaining notes are on the crystal's structure and ground state.", "The gap in r²SCAN is typically 20 to 30% too narrow, by our tests."], "structure": {"cell": {"a": 5.582, "c": 11.331}, "sites": [["Ga", "8d", 0.2438, 0.25, 0.125], ["Ge", "4a", 0, 0, 0], ["S", "4b", 0, 0, 0.5]], "relaxed_in": "r²SCAN", "starting_structure": "a calculated one from the Alexandria database"}, "values": {"has_imaginary_modes": false, "highest_frequency_cm-1": 313, "optical_frequencies_at_gamma_cm-1": [79, 79, 94, 94, 113, 113, 185, 193, 226, 226, 230, 240, 246, 254, 261, 261, 270, 270, 293, 293, 299], "highest_longitudinal_frequency_at_gamma_cm-1": 313, "frequencies_at_zone_boundary_cm-1": {"q = (1/2, 1/2, 0)": [61, 61, 64, 64, 75, 75, 103, 103, 161, 161, 205, 205, 231, 231, 254, 254, 260, 260, 266, 266, 278, 278, 296, 296], "q = (1/2, 0, 1/2)": [63, 76, 79, 85, 88, 94, 107, 110, 130, 149, 171, 196, 230, 234, 240, 243, 258, 264, 274, 282, 289, 293, 300, 304], "q = (0, 0, 1)": [68, 68, 70, 70, 80, 80, 81, 81, 135, 135, 223, 223, 237, 237, 251, 251, 252, 252, 276, 276, 283, 283, 295, 295]}, "dispersion_cm-1": {"(ζ, 0, 0)": {"ζ = 0": [0, 0, 0, 79, 79, 94, 94, 113, 113, 185, 193, 226, 228, 230, 240, 246, 254, 261, 261, 270, 290, 293, 299, 313], "ζ = 1/4*": [42, 47, 65, 84, 87, 88, 94, 110, 110, 177, 184, 217, 231, 231, 237, 240, 253, 261, 274, 278, 287, 290, 300, 310], "ζ = 1/2*": [68, 74, 75, 79, 89, 102, 103, 111, 129, 156, 164, 204, 224, 234, 243, 245, 258, 260, 281, 282, 287, 289, 300, 302], "ζ = 3/4*": [71, 72, 76, 82, 83, 86, 89, 95, 138, 141, 191, 213, 228, 242, 247, 250, 257, 261, 274, 284, 285, 285, 294, 296], "ζ = 1": [68, 68, 70, 70, 80, 80, 81, 81, 135, 135, 223, 223, 237, 237, 251, 251, 252, 252, 276, 276, 283, 283, 295, 295]}, "(ζ, ζ, 0)": {"ζ = 0": [0, 0, 0, 79, 79, 94, 94, 113, 113, 185, 193, 226, 228, 230, 240, 246, 254, 261, 261, 270, 290, 293, 299, 313], "ζ = 1/8*": [25, 32, 52, 79, 88, 90, 91, 111, 111, 182, 189, 223, 230, 233, 239, 241, 251, 262, 271, 272, 287, 292, 298, 313], "ζ = 1/4*": [46, 60, 77, 80, 84, 93, 99, 106, 109, 177, 188, 215, 229, 231, 240, 244, 255, 263, 275, 276, 282, 291, 294, 307], "ζ = 3/8*": [61, 67, 67, 77, 79, 80, 91, 108, 136, 175, 196, 209, 230, 231, 247, 248, 259, 262, 270, 274, 277, 290, 294, 296], "ζ = 1/2": [61, 61, 64, 64, 75, 75, 103, 103, 161, 161, 205, 205, 231, 231, 254, 254, 260, 260, 266, 266, 278, 278, 296, 296]}, "(0, 0, ζ)": {"ζ = 0": [0, 0, 0, 79, 79, 94, 94, 113, 113, 185, 193, 226, 226, 240, 246, 254, 261, 261, 262, 270, 270, 293, 293, 311], "ζ = 1/4*": [22, 22, 35, 79, 79, 92, 92, 108, 108, 186, 198, 228, 228, 229, 249, 260, 260, 261, 262, 271, 271, 291, 291, 310], "ζ = 1/2*": [41, 41, 68, 79, 79, 87, 87, 97, 99, 181, 209, 221, 231, 231, 250, 256, 256, 258, 273, 273, 275, 288, 288, 307], "ζ = 3/4*": [57, 57, 76, 76, 82, 82, 82, 86, 107, 162, 219, 222, 235, 235, 251, 253, 253, 255, 275, 275, 285, 285, 286, 302], "ζ = 1": [68, 68, 70, 70, 80, 80, 81, 81, 135, 135, 223, 223, 237, 237, 251, 251, 252, 252, 276, 276, 283, 283, 295, 295]}}, "density_of_states": {"bin_width_cm-1": 20, "percent_of_modes": [0, 1, 2, 13, 13, 6, 1, 2, 4, 4, 3, 9, 12, 12, 15, 2]}, "mean_frequency_cm-1": 189, "mean_frequency_by_element_cm-1": {"Ga": 162, "Ge": 191, "S": 240}, "debye_temperature_of_the_mean_frequency_K": 362, "widest_gap_cm-1": 0, "zero_point_energy_meV_per_atom": 35.1, "vibrational_free_energy_meV_per_atom": {"50 K": 35, "100 K": 31, "200 K": 13, "298 K": -15, "600 K": -143, "1000 K": -372}, "vibrational_entropy_J_per_K_mol_atoms": {"50 K": 3.5, "100 K": 10.5, "200 K": 22.9, "298 K": 31.8, "600 K": 48.5, "1000 K": 61.0}, "isochoric_heat_capacity_J_per_K_mol_atoms": {"50 K": 6.6, "100 K": 14.2, "200 K": 21.0, "298 K": 23.0, "600 K": 24.4, "1000 K": 24.8}, "isochoric_specific_heat_at_298_K_J_per_g_K": 0.377, "mean_on_site_force_constant_N_per_m": {"Ga": 136, "Ge": 193, "S": 115}, "rms_displacement_along_one_axis_at_298_K_Å": {"Ga": 0.099, "Ge": 0.092, "S": 0.089}, "rms_displacement_along_one_axis_at_0_K_Å": {"Ga": 0.045, "Ge": 0.042, "S": 0.05}, "rms_displacement_by_axis_at_298_K_Å": {"Ga": {"c": 0.1, "perpendicular to c": 0.099}, "Ge": {"c": 0.092, "perpendicular to c": 0.093}, "S": {"c": 0.09, "perpendicular to c": 0.088}}}, "ground_state": {"method": "r²SCAN", "program": "dft", "energy_above_hull_meV_per_atom": 11, "magnetic_order": "none"}, "notes_on_the_results": {"notes": ["For the interpolation, each force constant, apart from the dipoles' part, which is summed by Ewald's method, is shared among its pair's periodic images, with weights that fall as the seventh power of their distance, and the shares are then adjusted to meet Born and Huang's conditions of rotational invariance and zero stress. That leaves the modes at the superlattice's own wavevectors as they were calculated.", "The zone's boundary is listed only where a wave doubles the cell. The softest mode there has 63% of its kinetic energy on Ga and 27% on Ge, and moves the atoms mostly perpendicular to c.", "The spectrum has no gap wider than 6 cm⁻¹.", "The dispersion's lines are in the reciprocal axes of the conventional cell, and run from Γ up to the wave that doubles the primitive cell. A point with * is interpolated, which is least sure for the lowest branches, and can make a real mode imaginary, or an imaginary one real. At ζ = 0 the longitudinal modes have their shift for that direction."]}, "run_times": {"this_property": ["r²SCAN single point, 9 runs (8 atoms, 128 k-points): 12 to 21 s each on 4 vCPUs (AMD EPYC), summing to 2.6 min.", "r²SCAN single point, 22 runs (16 atoms, 64 k-points): 12 to 21 s each on 16 vCPUs (AMD EPYC), summing to 5.7 min.", "r²SCAN DFPT permittivity and Born charges with their ground state (8 atoms, 147 k-points, 980-point k-mesh for the density and further k-points of its own for the field's response): 35 s on 16 vCPUs (AMD EPYC).", "phonopy, phonon spectrum and thermal properties from given force constants (8 atoms): 3 s on 4 vCPUs (AMD EPYC).", "phonopy, phonon spectrum and thermal properties from given force constants (8 atoms): 9 s on 1 vCPU (Intel Xeon).", "phonopy, phonon density of states from given force constants (8 atoms): 4 s on 1 vCPU (Intel Xeon).", "phonopy, phonon dispersion from given force constants (8 atoms): 1 s on 1 vCPU (Intel Xeon).", "Together these used 1.9 vCPU-hours."]}}